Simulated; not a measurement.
{"formula": "BaNd2FeS5", "space_group": "I4/mcm", "property": "a calculation that gave no result", "of": {"calculation": "the electrons' response", "settings": {"functional": "hse06"}}, "method": {"name": "the electrons' response in HSE06, for the crystal as relaxed in r²SCAN", "program": "our DFT code"}, "notes": ["The remaining notes are on the crystal's structure and ground state.", "Nd is calculated as trivalent, with its 4f electrons held in the core, so their moment and levels are left out. Its PAW file is pslibrary's, regenerated with an added f projector that was set by agreement with VASP.", "r²SCAN can choose the wrong magnetic order, or give one to a crystal that really has none."], "caution": "The crystal's structure or ground state is in some doubt; see the notes after the results.", "structure": {"cell": {"a": 7.89, "c": 13.5}, "sites": [["Ba", "4a", 0, 0, 0.25], ["Nd", "8h", 0.1619, 0.6619, 0], ["Fe", "4b", 0, 0.5, 0.25], ["S", "4c", 0, 0, 0], ["S", "16l", 0.1484, 0.6484, 0.3643]], "relaxed_in": "r²SCAN", "starting_structure": "a calculated one from the Materials Project"}, "ground_state": {"method": "r²SCAN", "program": "our DFT code", "energy_above_hull_meV_per_atom": 17, "magnetic_order_without_4f_moments": "antiferromagnetic"}, "notes_on_the_results": {"notes": ["It was stopped before it finished.", "The remaining notes are on the crystal's structure and ground state.", "Calculated moments can open a gap as narrow as this crystal's in one that is really a metal, as r²SCAN's do in TaSe₂, though a real gap may also be wider."]}, "run_times": {"this_calculation": ["Our DFT code, HSE06 single point, unfinished (36 atoms, 16 k-points, spin-polarised): 5.0 h on 16 vCPUs (Intel Xeon)."]}}